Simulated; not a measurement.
{"formula": "TlErP2Se6", "space_group": "P2_1", "property": "Bader charges", "method": {"name": "r²SCAN+rVV10, with Bader's analysis of the density", "program": "our DFT code", "known_error": "In our tests on ten compounds of lanthanides with 4f in the core, our DFT code's charge on the lanthanide was 0.03 to 0.08 e higher than VASP's, and no other element's differed by more."}, "notes": ["Sites are numbered by element in the order of the structure's list, and are given only where an element's atoms differ by 0.05 e or more.", "A Bader charge is not an oxidation state: in a salt it's usually smaller, and in an alloy it also counts how the atoms share the space.", "Our own script averages the atoms' charges, and gives any maximum of the density on a bond between two like atoms of a non-metal or metalloid to those atoms.", "The values leave out spin–orbit coupling.", "The remaining notes are on the crystal's structure and ground state.", "Er is calculated as trivalent, with its 4f electrons held in the core, so their moment and levels are left out. Its PAW file is pslibrary's, regenerated with an added f projector that was set by agreement with VASP.", "The gap in r²SCAN+rVV10 is typically 20 to 30% too narrow, by our tests.", "The ground state's values with spin–orbit coupling are our DFT code's without it, plus the changes that VASP finds in r²SCAN, since our DFT code can't add it with our PAW files that hold 4f electrons in the core."], "values": {"mean_charges_e": {"Tl": 0.6, "Er": 1.9, "P": 0.42, "Se": -0.56}, "charges_of_unlike_sites_e": {"P1": 0.38, "P2": 0.45, "Se1": -0.49, "Se2": -0.52, "Se3": -0.62, "Se4": -0.44, "Se5": -0.63, "Se6": -0.64}, "mean_basin_volumes_Å3": {"Tl": 29.6, "Er": 16.0, "P": 14.7, "Se": 30.3}}, "structure": {"cell": {"a": 6.729, "b": 7.481, "c": 10.188, "beta": 90.87}, "sites": [["Tl", "2a", 0.1787, 0, 0.491], ["Er", "2a", 0.2853, 0.776, 0.9981], ["P", "2a", 0.186, 0.2858, 0.8233], ["P", "2a", 0.3142, 0.5068, 0.7028], ["Se", "2a", 0.094, 0.6905, 0.2587], ["Se", "2a", 0.1011, 0.7204, 0.7315], ["Se", "2a", 0.1248, 0.4136, 0.0157], ["Se", "2a", 0.354, 0.4113, 0.5077], ["Se", "2a", 0.4261, 0.084, 0.8309], ["Se", "2a", 0.4262, 0.0868, 0.171]], "relaxed_in": "r²SCAN+rVV10", "starting_structure": "a calculated one from the Materials Project"}, "ground_state": {"method": "r²SCAN+rVV10", "program": "our DFT code", "energy_above_hull_meV_per_atom": 0, "magnetic_order_without_4f_moments": "none"}, "run_times": {"this_property": ["Our DFT code, r²SCAN+rVV10 single point with Bader charges (20 atoms, 72 k-points): 33 s on 16 vCPUs (AMD EPYC)."]}}